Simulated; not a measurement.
{"formula": "Na2PbPa2O7", "space_group": "Imm2", "property": "relaxed structure and formation energy", "method": {"name": "r²SCAN", "program": "dft", "known_error": "On compounds of Pa to Cm in our tests, with or without rVV10, it missed over 50 measured formation enthalpies by 0.07 to 0.08 eV per atom and 147 volumes by 2.2% on average. Its competing phases and elements may have used any of our builds. Put on one zero, their energies agreed within 0.13 meV per atom in nine of ten, but about one magnetic run in fifty ended in another state."}, "notes": ["A learned potential took the relaxation's first steps, and DFT finished it. No distortion of lower symmetry was looked for, except any that an order of spins or orbitals brings, so the crystal may be unstable against one.", "The values with spin–orbit coupling rest on a further run, with no atom moved. All the others leave it out. With Pa to Cm we haven't tested the coupling's effect on the formation energy against measurement, and it can differ much between functionals and between programs.", "The hull is built from a list of measured and predicted phases of these elements, in the same method. Most of those were relaxed by a learned potential and then loosely by DFT, which in a few left the potential's cell as it was.", "In our tests the cohesive energies of Th to Cm missed by up to 1 eV per atom.", "Without spin–orbit coupling, which lowers free atoms of Tl, Pb, Bi and Po, the cohesive energy is too high.", "A label such as O1 counts that element's sites, in the structure's order.", "The formation energy is relative to bcc Na, fcc Pb, tetragonal Pa and O₂ molecules.", "Our list of phases has no other structure of this formula, so none was compared.", "Few compounds of Pa have been made, so a missing competing phase is likelier than usual.", "Protactinium has no stable isotope, so this crystal is radioactive.", "Where empty 5f levels set the gap, that in r²SCAN can be far narrower than a hybrid functional's, and we haven't tested it against measurement.", "With spin–orbit coupling a gap in r²SCAN is usually too narrow, so it needn't be nearer the real one than the gap without."], "structure": {"cell": {"a": 4.401, "b": 20.336, "c": 4.382}, "sites": [["Na", "4d", 0, 0.2564, 0], ["Pb", "2a", 0, 0, 0.3783], ["Pa", "4d", 0, 0.3903, 0.4987], ["O", "2b", 0, 0.5, 0.5685], ["O", "4d", 0, 0.0921, 0.0314], ["O", "4d", 0, 0.29, 0.4995], ["O", "4d", 0, 0.3916, 0.002]], "relaxed_in": "r²SCAN", "before_relaxation": {"source": "a calculated one from the Alexandria database", "space_group": "Imm2", "cell": {"a": 4.431, "b": 20.658, "c": 4.396}, "sites": [["Na", "4d", 0, 0.2545, 0], ["Pb", "2a", 0, 0, 0.3804], ["Pa", "4d", 0, 0.3914, 0.5003], ["O", "2b", 0, 0.5, 0.5609], ["O", "4d", 0, 0.0931, 0.0291], ["O", "4d", 0, 0.2919, 0.4991], ["O", "4d", 0, 0.3946, 0.0028]]}}, "values": {"formation_energy_eV_per_atom": -2.905, "energy_above_hull_meV_per_atom": 68, "cohesive_energy_eV_per_atom": 6.04, "band_gap_eV": 3.54, "gap_is_direct": false, "least_direct_gap_eV": 3.77, "density_g_per_cm3": 7.01, "volume_Å3_per_atom": 16.34, "magnetic_order": "none", "formation_energy_with_spin_orbit_eV_per_atom": -2.896, "band_gap_with_spin_orbit_eV": 2.82, "least_direct_gap_with_spin_orbit_eV": 3.19, "dimensions_of_bonding": 3, "is_polar": true, "nearest_neighbours_Å": {"Pa–O": 2.04, "Na–O": 2.29, "Pb–O": 2.41}, "neighbours": {"Na": "5 O (4 at 2.29 to 2.39 and 1 at 2.75 Å) [distorted NaO₅ trigonal bipyramid]", "Pb": "4 O (2 at 2.41 and 2 at 2.59 Å) [PbO₄, all to one side, with angles of 71, 102 and 117°]", "Pa": "6 O at 2.04 to 2.25 Å [PaO₆ octahedron, uneven bonds, angles 80 to 99°]", "O1": "2 Pa at 2.25 Å (164° apart) and 2 Pb at 2.59 Å", "O2": "2 Pa at 2.23 Å and 1 Pb at 2.41 Å", "O3": "1 Pa at 2.04 Å and 4 Na (1 at 2.29, 1 at 2.30 and 2 at 2.39 Å)", "O4": "2 Pa at 2.18 and 2.21 Å (179° apart) and 1 Na at 2.75 Å"}, "shortest_distances_of_other_pairs_Å": {"Na–Na": 3.12, "Na–Pa": 3.49, "Pb–Pa": 3.55}, "lowest_mixture_of_other_formulas": [{"formula": "NaPa3O8", "space_group": "C2/m", "share_of_atoms": 0.5, "formation_energy_eV_per_atom": -3.708, "structure_is_from": "our own calculations"}, {"formula": "Na3PaO4", "space_group": "Fmmm", "share_of_atoms": 0.333, "formation_energy_eV_per_atom": -2.733, "structure_is_by_analogy": true}, {"formula": "PbO", "space_group": "P4/nmm", "share_of_atoms": 0.167, "formation_energy_eV_per_atom": -1.248, "structure_is_from": "the Materials Project"}], "energy_above_that_mixture_meV_per_atom": 68}, "notes_on_the_results": {"notes": ["Through its 5 O, Na shares edges with 4 Na and 2 Pa, and corners with 4 Na (Na–O–Na 134 to 145°) and 2 Pa. Through its 4 O, Pb shares edges with 4 Pa, and corners with 2 Pb (Pb–O–Pb 117°). Through its 6 O, Pa shares edges with 2 Na and 2 Pb, and corners with 2 Na and 5 Pa (Pa–O–Pa 160 to 179°).", "No moments survive from a start with parallel spins.", "The band gap is indirect, from Γ to a point near k = (0.17, 0, 0.42). The least direct gap lies at a point near k = (0.13, 1, 0). Here k is in the reciprocal axes of the conventional cell."]}, "run_times": {"relaxation_and_ground_state": ["The learned potential PET-MAD, first guess at the structure, which DFT may not use (12 atoms): 9 s on 4 vCPUs (AMD EPYC).", "r²SCAN single point, 3 runs (12 atoms): from 13 s (35 k-points) to 30 s (200 k-points) on 4 vCPUs (Intel Xeon), summing to 73 s.", "r²SCAN relaxation (12 atoms, 64 k-points, 8 steps): 33 s on 4 vCPUs (Intel Xeon).", "r²SCAN single point with band energies, 3 runs (12 atoms, 64 k-points): from 26 s (bands at 45 k-points) to 39 s (bands at 76 k-points) on 4 vCPUs (Intel Xeon), summing to 98 s.", "r²SCAN+SOC single point with band energies, 2 runs (12 atoms, 35 k-points): 8 s (bands at 14 k-points) and 24 s (with a search for the band edges over many further k-points) on 16 vCPUs.", "Together these used 23 vCPU-minutes."]}}